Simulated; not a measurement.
{"step": "W(CH3NCH2)* → W* + CH3NCH2*", "face": "tetragonal WSi₂(112)", "about": "Part of a network of reactions for the thermal atomic layer deposition of WSi2 on itself. The slab was cut from the crystal at rev-vdW-DF2's lattice (a = 3.226, c = 7.858 Å), and is 8.4 Å thick, with its lowest 57% of atoms held and Si outermost. In rev-vdW-DF2 it had the lowest surface energy of 19 endings of 9 low-index faces that aren't polar, each in its smallest cell, at chemical potentials midway between those of the film's equilibria with its two neighbouring solids. In rev-vdW-DF2's tests of this slab with Cl, CO and an adatom, a finer k-mesh than the energies' moved an energy of adsorption by up to 0.005 eV (0.3%), a wider cell (where the site was the same) by 0.04 eV (2.4%), and more held layers by 0.09 eV (5.5%), where the percentages are of those energies' mean size. Its outer atoms shift off their symmetric places, in patterns that lie within 0.02 eV a cell of one another. The film is taken to be this form of the crystal, though it may grow in another, or be amorphous.", "method": "Plane-wave PAW DFT in our DFT code. rev-vdW-DF2 made the structures and vibrations, from starts that learned potentials proposed, and r²SCAN+rVV10, optB88-vdW and RPBE are single points on those structures. optB88-vdW is close kin to rev-vdW-DF2, so their agreement shows little, and RPBE has no dispersion, so it binds large fragments too weakly. A star marks what is adsorbed. Each fragment is alone in its cell on a clean face, where a film that grows is crowded and rough. Energies are electronic, with no zero-point energy unless they say so. The slab is W24Si60, with its lowest 48 atoms held, in a cell of 1.24 nm² by 25 Å, with a dipole correction. Its k-mesh is 2×2 shifted for structures and 3×3 for energies, which are extrapolated from a Gaussian smearing of 0.2 eV. Each energy had a search for lower electronic states. rev-vdW-DF2's also tested for a magnet, and the other methods have spin only where it found one. Wavenumbers are with the slab held still, so by the reduced mass the stretch of a bond to one of its atoms is too low, by up to about half where that atom is much the lighter. Reactants and products are each at their lowest found, and apart, from runs that aren't among those timed here. Atoms count as bonded within 1.22 times the sum of their covalent radii plus 0.1 Å, and hollows of different stacking aren't told apart.", "search": "The learned potential PET-MAD began 18 scans and 40 guesses with the bonds half made, and refined the lowest, which it also tried at 24 other places. Another learned potential climbed from 32 copies of the lowest tops. DFT tried 3 of the lowest paths, and a lower one may exist. Moves between sites and conformers are taken to be faster than the step. One calculator jumped between all these structures, which is the likely cause of any warning on its trajectory's energy.", "known_errors": ["Against 15 barriers of small molecules on Ru, Rh, Ir and NiAl, derived from measurements (three are those of functionals that match molecular beams, one of them RPBE), the mean absolute error was 0.41 eV (46% of the mean size) in rev-vdW-DF2, 0.50 (55%) in r²SCAN+rVV10, 0.35 (39%) in optB88-vdW and 0.16 (18%) in RPBE. On average rev-vdW-DF2 put the 7 from the gas 0.56 eV (77%) too low, the 5 splittings on the surface 0.29 eV (31%) too low and the 3 recombinations 0.28 eV (22%) too high. In rev-vdW-DF2, 29 differences between them of over 0.2 eV (0.87 on average) were 58% off, and 86% had the right sign. So rev-vdW-DF2 missed our pass mark (0.2 eV and 25%, with differences under 50% off and 85% right in sign). RPBE met it. Trends between faces are barely tested. No measured case had a halogen, a precursor or a large ligand, or was on Mo or a silicide.", "In all 26 whole reactions that were checked against tabulated enthalpies (of metal halides, carbonyls and RuO₄), all four methods put the way from the gaseous precursor to the film too far uphill, by a mean 1.6 to 1.9 eV a molecule (47% to 57% of the mean size). Their spread doesn't show this error, and how it's shared among the steps is unknown.", "A random 162 steps were searched again on PET-MAD alone, about three times as hard and from another seed. In rev-vdW-DF2 its top was over 0.1 eV lower (about 14% of a typical barrier) in 24, and that much higher in 11. Only 10 of the lower ones were converged saddles that lead to the products, and those were at most 0.5 eV lower.", "As a test of the program alone, VASP made r²SCAN+rVV10 single points on the same structures for 1099 steps of smaller fragments without spin. Its barriers differed from our DFT code's by a mean 0.004 eV (0.6% of their mean size), and by at most 0.03."], "outcome": "The top is a saddle that was converged on DFT's forces, with a negative curvature along its mode. DFT relaxations from its two sides gave the structures before and after it. Those could stop at 0.05 eV/Å, so either may be a shelf and no true minimum.", "top_above_the_reactants_eV": {"rev-vdW-DF2": 1.49, "r²SCAN+rVV10": 1.65, "optB88-vdW": 1.47, "RPBE": 1.65, "range": "0.18 eV, 12% of their mean size (0.18 eV without RPBE)"}, "reaction_energy_eV": {"rev-vdW-DF2": 1.02, "r²SCAN+rVV10": 1.11, "optB88-vdW": 0.93, "RPBE": 1.18, "range": "0.25 eV, 24% of their mean size (0.18 eV without RPBE)", "signs": "agree"}, "rates": {"about": "By transition-state theory, at kT/h over the highest in free energy of the top and the two sides, with no tunnelling, diffusion or count of equivalent paths. Where two fragments meet, a constant is per site, and is to be multiplied by both coverages. The adsorbate's atoms vibrate harmonically on a rigid slab, with imaginary modes and those under 50 cm⁻¹ raised to that, which understates the entropy of what is loosely bound.", "°C": [200, 300, 400], "forward": {"rev-vdW-DF2_zero_point_change_to_the_top_eV": -0.02, "rev-vdW-DF2_prefactor_over_the_top_at_300_°C_per_s": "1.0e+13", "log10_rate_constant_per_s": {"rev-vdW-DF2": [-2.7, 0.1, 2.0], "r²SCAN+rVV10": [-4.4, -1.3, 0.9], "optB88-vdW": [-2.5, 0.3, 2.2], "RPBE": [-4.4, -1.3, 0.9], "range": [1.9, 1.6, 1.3], "range_without_RPBE": [1.9, 1.6, 1.3]}}, "backward": {"rev-vdW-DF2_zero_point_change_to_the_top_eV": -0.04, "rev-vdW-DF2_prefactor_over_the_top_at_300_°C_per_s": "1.8e+13", "log10_rate_constant_per_s": {"rev-vdW-DF2": [8.5, 9.4, 10.0], "r²SCAN+rVV10": [7.8, 8.8, 9.6], "optB88-vdW": [7.8, 8.8, 9.6], "RPBE": [8.6, 9.5, 10.1], "range": [0.8, 0.7, 0.5], "range_without_RPBE": [0.7, 0.6, 0.4]}}}, "in_rev-vdW-DF2": {"apart": {"W(CH3NCH2)*": "W to 5 Si and 2 W; C to 1 Si", "W*": "W to 5 Si and 2 W", "CH3NCH2*": "C to 1 Si; N to 1 Si"}, "along_the_path": {"before": {"eV_against_the_top_on_the_structures_mesh": -0.57, "parting_W1–C2_Å": 2.22, "bonded": "W to 5 Si and 2 W; N to 1 Si"}, "top": {"eV_against_the_top_on_the_structures_mesh": 0.0, "parting_W1–C2_Å": 3.2, "bonded": "W to 5 Si and 2 W; N to 1 Si"}, "after": {"eV_against_the_top_on_the_structures_mesh": -0.03, "parting_W1–C2_Å": 3.84, "bonded": "W to 5 Si and 2 W; N to 1 Si"}}, "at_the_top": {"bonds_to_the_slab_Å": {"W1–Si(s)": [2.46, 2.47, 2.49, 2.49, 2.54], "W1–W(s)": [3.11, 3.25], "N5–Si(s)": [1.85]}, "own_bonds_Å": {"C2–H3": 1.09, "C2–H4": 1.09, "C2–N5": 1.34, "N5–C6": 1.47, "C6–H7": 1.1, "C6–H8": 1.1, "C6–H9": 1.11}, "bader_charge_e": -0.51, "bader_charges_e": {"W1": -0.01, "C2": 0.4, "H3": 0.04, "H4": 0.07, "N5": -1.4, "C6": 0.31, "H7": 0.03, "H8": 0.02, "H9": 0.02}, "work_function_eV": {"clean": 4.63, "with_it": 3.98}, "d_band_centre_of_the_bonded_atoms_when_clean_eV": -0.31, "largest_move_of_a_slab_atom_Å": 0.37, "wavenumbers_cm-1": "57i 87 97 112 118 139 153 238 287 327 505 552 688 927 1065 1085 1219 1296 1391 1428 1430 1464 2885 2983 3028 3036 3167", "structure_Å": "W1 0.00 0.00 0.64; C2 2.71 0.06 2.34; H3 2.24 0.23 3.31; H4 2.77 -0.95 1.94; N5 3.54 0.99 1.85; C6 3.61 2.28 2.53; H7 4.46 2.85 2.14; H8 3.73 2.13 3.61; H9 2.69 2.87 2.35; Si(s) 0.07 -0.05 -1.83; W(s) -0.72 2.41 -1.19; W(s) 2.52 -0.81 -1.24; Si(s) -1.55 -1.65 -0.51; Si(s) 1.63 1.54 -0.44; Si(s) -2.28 0.79 0.11; Si(s) 0.82 -2.28 0.08; Si(s) 4.03 0.96 0.07"}}, "doubts": ["Some of these results are doubtful; see the notes after them."], "notes_on_the_results": {"doubts": ["CH3NCH2* moves an atom of the slab by 1.35 Å, so it doesn't simply lie on the face as that was cut."]}, "run_times": ["a search for a fragment's poses with the learned potential PET-MAD (93 atoms): 613 s on 16 vCPUs (Intel Xeon).", "a search for a step's saddles with the learned potential PET-MAD (93 atoms): 1,614 s on 16 vCPUs (AMD EPYC).", "rev-vdW-DF2 search for a saddle and its ends in our DFT code, with the learned potential PET-MAD choosing the steps, 2 runs (93 atoms): 458 to 3,467 s each on 16 vCPUs (AMD EPYC, Intel Xeon).", "rev-vdW-DF2 relaxation of a slab in our DFT code (84 atoms): 26 s on 16 vCPUs (AMD EPYC).", "rev-vdW-DF2 single point on a slab in our DFT code, with a search for lower electronic states, 3 runs (84 to 93 atoms): 16 to 467 s each on 16 vCPUs (AMD EPYC, Intel Xeon).", "r²SCAN+rVV10 single point on a slab in our DFT code, with a search for lower electronic states, 2 runs (84 to 93 atoms): 82 to 133 s each on 16 vCPUs (AMD EPYC).", "optB88-vdW single point on a slab in our DFT code, with a search for lower electronic states, 2 runs (84 to 93 atoms): 29 to 45 s each on 16 vCPUs (AMD EPYC).", "RPBE single point on a slab in our DFT code, with a search for lower electronic states, 2 runs (84 to 93 atoms): 19 to 105 s each on 16 vCPUs (AMD EPYC, Intel Xeon).", "searches for saddles and their ends with a learned potential, and not DFT (93 atoms): 34 s on one shared H100.", "rev-vdW-DF2 force constants of an adsorbate by finite differences in our DFT code, 2 runs (93 atoms): 663 to 744 s each on 16 vCPUs (AMD EPYC)."]}